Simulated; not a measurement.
{"formula": "Mn2CrS6", "space_group": "C2/m", "property": "band gap", "method": {"name": "HSE06, without phonons or spin–orbit coupling", "program": "dft", "known_error": "In our tests HSE06 left no gap in two magnets that are measured to have one of about 1 eV or more."}, "notes": ["The calculation keeps the crystal's symmetry, so it could miss a gap that needs orbitals or charges to order, or atoms to pair.", "The remaining notes are on the crystal's structure and ground state.", "Without a U, r²SCAN+rVV10 can turn an insulating sulfide or selenide with moments into a metal, as r²SCAN did GaV₄S₈ in our tests, though most such metals had no gap in HSE06 either.", "r²SCAN+rVV10 can give a metal moments that are too large, or that the real one lacks, and can choose the wrong order."], "values": {"band_gap_eV": 0.0}, "structure": {"cell": {"a": 14.836, "b": 3.344, "c": 6.859, "beta": 104.89}, "sites": [["Mn", "4i", 0.3339, 0, 0.6666], ["Cr", "2a", 0, 0, 0], ["S", "4i", 0.1653, 0, 0.096], ["S", "4i", 0.1698, 0, 0.5728], ["S", "4i", 0.4956, 0, 0.7538]], "relaxed_in": "r²SCAN+rVV10", "starting_structure": "a calculated one from the Alexandria database"}, "ground_state": {"method": "r²SCAN+rVV10", "program": "dft", "energy_above_hull_meV_per_atom": 48, "band_gap_eV": 0.0, "magnetic_order": "ferromagnetic"}, "notes_on_the_results": {"notes": ["It isn't counted as a half-metal in HSE06: the minority spin has a gap of 1.64 eV, but the Fermi level lies at or beyond its lower edge."]}, "run_times": {"this_property": ["HSE06 single point with band energies, 2 runs (9 atoms, 96 k-points, bands at 8 k-points, spin-polarised): 1.7 to 1.8 h each on 16 vCPUs (AMD EPYC).", "PBEsol+U single point, 6 runs (9 atoms, 15 k-points, spin-polarised): 5 to 8 s each on 4 vCPUs (AMD EPYC), summing to 40 s.", "PBEsol+U search for the lowest filling of the orbitals (9 atoms, 15 k-points, spin-polarised, light settings): 27 s on 4 vCPUs (AMD EPYC).", "Together these used 55 vCPU-hours."]}}